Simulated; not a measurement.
{"formula": "Li8CeO6", "space_group": "R-3", "property": "dielectric response", "method": {"name": "r²SCAN perturbation theory, at 0 K", "program": "dft", "known_error": "In our tests against measurements, in r²SCAN, electronic permittivities under 5, in transition metals' compounds, were typically 10% off (4 crystals), and static ones under 20 were 4% off (85, mostly measured at room temperature)."}, "notes": ["The indices and the reflectance, at normal incidence, hold well below the gap and above the vibrations, and the polarisability is by Clausius and Mossotti's relation. A single permittivity is a mean over directions, and the single index and the reflectance follow from the mean electronic permittivity. The principal indices are listed lowest first, and the birefringence is their spread.", "Tensors have x along a and y in the plane of a and b, and a Born tensor is that of the atom at its site's listed position, with a row for each direction of the field. An element's sites are numbered in the structure's order.", "The listed frequencies are harmonic, at Γ and transverse, with each degenerate set given once. Stability away from Γ wasn't calculated.", "The remaining notes are on the crystal's structure and ground state.", "The gap in r²SCAN is typically 20 to 30% too narrow, by our tests."], "structure": {"cell": {"a": 5.584, "c": 16.079}, "sites": [["Li", "6c", 0, 0, 0.3573], ["Li", "18f", 0.0195, 0.3109, 0.2093], ["Ce", "3a", 0, 0, 0], ["O", "18f", 0.0059, 0.3562, 0.7526]], "relaxed_in": "r²SCAN", "starting_structure": "a calculated one from the Materials Project"}, "values": {"static_permittivity": 12.2, "electronic_permittivity": 3.39, "ionic_permittivity": 8.8, "refractive_index": 1.84, "principal_refractive_indices": [1.83, 1.83, 1.868], "birefringence": 0.038, "reflectance_below_the_gap": 0.088, "electronic_polarisability_Å3_per_formula_unit": 15.3, "static_permittivity_tensor": [[12.3, 0, 0], [0, 12.3, 0], [0, 0, 11.9]], "electronic_permittivity_tensor": [[3.35, 0, 0], [0, 3.35, 0], [0, 0, 3.49]], "born_charges_e": [{"site": "Li1", "mean": 1.03, "tensor": [[1.17, -0.04, 0], [0.04, 1.17, 0], [0, 0, 0.76]]}, {"site": "Li2", "mean": 1.0, "tensor": [[1.11, 0.02, -0.1], [0, 0.74, 0.11], [-0.03, 0.03, 1.14]]}, {"site": "Ce", "mean": 4.29, "tensor": [[4.24, -0.03, 0], [0.03, 4.24, 0], [0, 0, 4.39]]}, {"site": "O", "mean": -2.05, "tensor": [[-1.81, -0.35, 0.35], [-0.37, -2.23, 0.55], [0.3, 0.55, -2.12]]}], "infrared_active_frequencies_cm-1": [187, 192, 253, 270, 293, 347, 361, 370, 453, 485, 507, 528, 579, 595], "permittivity_that_each_adds": [0.09, 2.46, 0.52, 1.31, 1.23, 0.08, 0.18, 0.57, 0.02, 0.69, 1.37, 0.07, 0.2, 0.0], "other_optical_frequencies_cm-1": [161, 187, 288, 328, 339, 376, 399, 422, 439, 515, 521, 575, 622, 640], "highest_polar_longitudinal_frequency_cm-1": 725}, "ground_state": {"method": "r²SCAN", "program": "dft", "energy_above_hull_meV_per_atom": 16, "magnetic_order": "none"}, "notes_on_the_results": {"notes": ["Of the 8.80 that the ions add to the mean permittivity, 2.46 comes from the vibration at 192 cm⁻¹ (kinetic energy 47% O, 36% Ce and 17% Li), 1.37 from that at 507 cm⁻¹ (57% O and 41% Li) and 1.31 from that at 270 cm⁻¹ (65% O, 25% Ce and 11% Li). The polar vibrations' mean frequency, weighted by what each adds and taken over inverse squares, is 266 cm⁻¹.", "The lowest optical vibration's kinetic energy is 76% Li and 24% O, and the highest one's 76% O and 24% Li.", "The structure's symmetry forbids piezoelectricity."]}, "run_times": {"this_property": ["r²SCAN DFPT Γ-point phonons, permittivity and Born charges with their ground state (15 atoms, 100 k-points): 2.1 min on 16 vCPUs (AMD EPYC)."]}}